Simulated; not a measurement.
{"material": "Fm-3m ThSe(100) on P2₁3 CoSi(100)", "family": "joints between two conductors", "design": {"substrate": "CoSi", "film": "ThSe", "fit": 1}, "method": "One abrupt interface between two stoichiometric slabs in vacuum, at 0 K, with the film strained to the substrate. Indices are on the axes of each space group's standard setting. Each crystal was relaxed beforehand in r²SCAN+rVV10 in VASP. The learned potential PET-MAD ranked its faces and endings, and with D3 chose the arrangement, and but for magnetic metals and some other magnets set the film's thinning and inner displacements and each slab's far face, which DFT holds as they are. r²SCAN+rVV10 in our DFT code (PAW, 480 eV, dipole correction) relaxed up to 6 Å on each side of the interface, and the same atoms of each slab alone, for up to three pairs of endings. The values are those of the pair with the highest work of separation less the cost of its two cuts, which is the potential's less what the bare slabs gain in DFT.", "check_against_measurements": {"summary": "The works were compared with published values for 30 pairs. The 6 pairs of solid elements, whose values rest on estimated surface energies, were 0.27 J/m² off (root mean square), but the 24 of a metal on a carbide, nitride or boride, mostly measured as liquid drops and then raised by 28% (the median by which the solid metals' calculated surface energies exceed their liquids' measured surface tensions), were 1.3 J/m² too high on average, and their differences hardly beat predicting none (1.15 against 1.26 J/m²). The work functions of 41 faces, nearly all of elements, were 0.31 eV off, and 0.11 eV too low on average. Works between other compounds, and the distance, are unchecked. About a fifth of the library was added after this comparison: most of its magnets, ordered alloys and semimetals, every crystal of over 24 atoms, and those with Pr, Nd or a noble gas.", "properties": {"work of separation": {"bar": "missed, with an error in a change of 1.18 J/m², against a bar of 0.45 and 1.44 for predicting no change", "least_change_taken_as_resolved": "1.45 J/m²"}, "contact potential": {"bar": "missed, with an error in a change of 0.41 eV, against a bar of 0.30 and 0.82 for predicting no change", "least_change_taken_as_resolved": "0.45 eV"}}}, "warnings": ["Nothing tests how far the two crystals would react in time, or whether this interface could be grown. Other faces, endings or oxygen contents can give very different values."], "caution": "Some of these results are doubtful; see the notes after them.", "substrate": {"formula": "CoSi", "space_group": "P2_13", "lattice_lengths_A": [4.376, 4.376, 4.376], "face": "(100)", "cells_in_the_ending": 1, "outer_planes_before_relaxing": "CoSi, CoSi at 0.9 Å, CoSi at 2.2 Å", "on_the_relaxed_bare_face": "each element's outermost atom lies at a depth of 0.0 Å for Si and 0.0 Å for Co", "bare_work_function_eV": 4.6}, "film": {"formula": "ThSe", "space_group": "Fm-3m", "lattice_lengths_A": [5.926, 5.926, 5.926], "face": "(100)", "cells_in_the_ending": 1, "outer_planes_before_relaxing": "ThSe, ThSe at 3.0 Å", "on_the_relaxed_bare_face": "each element's outermost atom lies at a depth of 0.0 Å for Se and 0.5 Å for Th", "note": "The lattice lengths are the unstrained crystal's, and the bare levels the strained film's.", "bare_work_function_eV": 2.65}, "fit": "1 cell of ThSe(100) on 1 of CoSi(100), with [01-1] along [010], in 19.1 Å² and 32 atoms; the film is strained by +4.4% and +4.4% in the plane and −1.5% along its normal", "values": {"work_of_separation_J_per_m2": 2.76, "shortest_distance_across_A": 2.49, "contact_potential_eV": -1.95}, "standard_errors": {}, "definitions": {"work_of_separation_J_per_m2": "The energy to part the interface into two relaxed slabs, with the film still strained.", "shortest_distance_across_A": "The shortest distance between an atom of the substrate and one of the film.", "contact_potential_eV": "The film's work function less the substrate's, on the bare faces that join."}, "search": ["the learned potential PET-MAD, with D3's dispersion, relaxed 32 placings, and has a work of separation of 2.70 J/m² for this one", "CoSi ends, before relaxing and in one cell of its face, in CoSi, CoSi at 0.9 Å, CoSi at 2.2 Å", "ThSe ends, before relaxing and in one cell of its face, in ThSe, ThSe at 3.0 Å"], "other_endings": [], "bonding": "shortest distance across 2.49 Å (Se–Co, the film's atom first); contacts within 1.17 times their covalent radii and 0.7 Å of both atoms' shortest: Se–Co 5.2 per nm² at 2.49 Å, Th–Co 5.2 per nm² at 2.84 Å, Th–Si 15.7 per nm² at 2.95–3.49 Å", "structure": {"cell_A": [[4.376, 0.0, 0.0], [0.0, 4.376, 0.0], [0.0, 0.0, 36.0]], "symbols": "Co Si Si Co Co Si Si Co Co Si Si Co Co Si Si Co Co Si Si Co Co Si Si Co Th Se Th Se Th Se Th Se", "substrate_atoms": 24, "positions_from_the_learned_potential_A": [[0.47, 1.76, 6.59], [2.67, 2.56, 6.52], [0.42, 3.94, 7.16], [2.64, 0.42, 7.4], [1.74, 2.65, 8.68], [3.97, 1.77, 8.66], [1.77, 0.41, 9.48], [3.92, 3.9, 9.56], [0.46, 1.72, 10.81], [2.6, 2.59, 10.85], [0.41, 3.97, 11.66], [2.64, 0.46, 11.71], [1.73, 2.64, 12.99], [3.97, 1.78, 13.03], [1.78, 0.41, 13.84], [3.92, 3.91, 13.89], [0.46, 1.71, 15.15], [2.61, 2.58, 15.19], [0.4, 3.95, 16.02], [2.66, 0.45, 16.05], [1.71, 2.62, 17.3], [3.94, 1.76, 17.52], [1.71, 0.4, 18.12], [3.92, 3.89, 18.27], [4.3, 3.26, 29.05], [2.11, 1.11, 29.48], [1.99, 1.69, 26.46], [4.17, 3.89, 26.32], [3.84, 4.35, 23.55], [1.67, 2.17, 23.32], [1.63, 2.52, 20.17], [3.83, 0.21, 20.64]], "relaxed_positions_A": [[0.47, 1.76, 6.59], [2.67, 2.56, 6.52], [0.42, 3.94, 7.16], [2.64, 0.42, 7.4], [1.74, 2.65, 8.68], [3.97, 1.77, 8.66], [1.77, 0.41, 9.48], [3.92, 3.9, 9.56], [0.46, 1.72, 10.81], [2.6, 2.59, 10.85], [0.41, 3.97, 11.66], [2.64, 0.46, 11.71], [1.73, 2.64, 12.99], [3.97, 1.78, 13.03], [1.78, 0.41, 13.84], [3.92, 3.92, 13.9], [0.46, 1.71, 15.18], [2.61, 2.58, 15.21], [0.4, 3.95, 16.04], [2.66, 0.43, 16.08], [1.7, 2.62, 17.34], [3.94, 1.77, 17.51], [1.7, 0.4, 18.14], [3.89, 3.91, 18.28], [4.26, 3.41, 29.08], [2.06, 1.26, 29.51], [1.94, 1.84, 26.49], [4.12, 4.04, 26.34], [3.81, 4.51, 23.59], [1.64, 2.32, 23.37], [1.68, 2.52, 20.18], [3.88, 0.23, 20.67]], "largest_force_eV_per_A": 0.019}, "notes_on_the_results": {"warnings": ["In the joined cell, through much of the slab of ThSe, some distances between neighbours have changed by about 0.4 Å beyond any strain, so it may no longer have the structure that is named."]}, "run_times": ["structure search with the learned potential PET-MAD and D3 (32 atoms): 67 s on 16 vCPUs (Intel Xeon).", "r²SCAN+rVV10 relaxation of a slab in our DFT code, 3 runs (8 to 32 atoms): 24 to 44 s each on 16 vCPUs (AMD EPYC).", "r²SCAN+rVV10 single point of a slab in our DFT code, 3 runs (8 to 32 atoms): 10 to 34 s each on 16 vCPUs (AMD EPYC)."]}